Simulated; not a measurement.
{"formula": "CrTaO4", "space_group": "P2/c", "property": "effective masses", "method": {"name": "r²SCAN+U without spin–orbit coupling or phonons, as the bare bands' conductivity masses, averaged over each edge's carriers at 300 K", "program": "The DFT code and BoltzTraP2 26.3.1"}, "notes": ["A carrier's mass is the harmonic mean over directions.", "The distance to the next band is the least at one k-point, among the states within 0.1 eV of the edge.", "Spin–orbit coupling on its heavy atoms can change the masses markedly.", "The moments are held in their order, which a real crystal may have lost at 300 K. Another order, even of nearly the same energy, can halve or double a heavy mass.", "These masses can depend strongly on the U, and with the same U two codes differed by a quarter in one of our tests. Real carriers in such a crystal may hop as small polarons, which are left out.", "The remaining notes are on the crystal's structure and ground state.", "In our tests on oxides, the gap in r²SCAN with a U missed measured ones by 0.5 eV on average, and was about as often too wide as too narrow.", "r²SCAN+U can choose the wrong magnetic order, or give one to a crystal that really has none."], "caution": "Some of these results are doubtful; see the notes after them.", "values": {"electron_mass_mₑ": 1.8, "electron_masses_by_direction_mₑ": {"at 19° from [10−1]": 1.2, "along b": 1.9, "at 24° from [101]": 3.2}, "electron_density_of_states_mass_mₑ": 1.9, "effective_density_of_conduction_states_at_300_K_per_cm3": 6.4e+19, "distance_to_the_next_conduction_band_of_its_spin_eV": 0.05, "hole_mass_mₑ": 5.1, "hole_masses_by_direction_mₑ": {"along [101]": 3.8, "along b": 4.7, "at 4° from [10−1]": 9.7}, "hole_density_of_states_mass_mₑ": 4.6, "effective_density_of_valence_states_at_300_K_per_cm3": 2.5e+20, "distance_to_the_next_valence_band_of_its_spin_eV": 0.13}, "structure": {"cell": {"a": 4.585, "b": 5.579, "c": 5.015, "beta": 90.54}, "sites": [["Cr", "2e", 0, 0.149, 0.25], ["Ta", "2f", 0.5, 0.6739, 0.25], ["O", "4g", 0.2292, 0.1139, 0.9174], ["O", "4g", 0.2733, 0.3856, 0.4204]], "relaxed_in": "r²SCAN+U (U = 1 eV on Cr)", "starting_structure": "a calculated one from the Alexandria database"}, "ground_state": {"method": "r²SCAN+U", "program": "dft", "energy_above_hull_meV_per_atom": 0, "magnetic_order": "antiferromagnetic"}, "notes_on_the_results": {"notes": ["The magnetic cell is twice as large as the crystal's primitive cell. That folds the bands, so the next band can be the same one, brought from another wavevector."], "on_the_method": {"known_error": "We have no test on magnets or on bands as narrow as its holes', whose masses depend strongly on the functional and the U, and whose real carriers often hop as small polarons."}}, "run_times": {"this_property": ["r²SCAN+U single point with band energies, 6 runs (24 atoms, 150 k-points, spin-polarised): from 22 s (bands at 12 k-points) to 77 s (bands at 320 k-points) on 16 vCPUs (AMD EPYC), summing to 4.9 min.", "BoltzTraP2, band interpolation and Boltzmann transport (24 atoms, 14 bands, 597 irreducible k-points): 36 s on 4 vCPUs (AMD EPYC).", "Together these used 80 vCPU-minutes."]}}